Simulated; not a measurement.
{"formula": "C10H10ClNO4", "space_group": "P2_1/m", "property": "band gap", "method": {"name": "HSE06, without phonons or spin–orbit coupling, but for the values that name the coupling", "program": "dft", "known_error": ""}, "notes": ["Coordinates of k are in the reciprocal axes of the conventional cell."], "structure": {"cell": {"a": 3.747, "b": 9.277, "c": 14.261, "beta": 90.45}, "sites": [["C", "2e", 0.0415, 0.25, 0.2189], ["C", "2e", 0.7617, 0.25, 0.0406], ["C", "4f", 0.0302, 0.6195, 0.8247], ["C", "4f", 0.1728, 0.6195, 0.9149], ["C", "4f", 0.1954, 0.1777, 0.5645], ["C", "4f", 0.3786, 0.0754, 0.6289], ["H", "2e", -0.0158, 0.25, 0.3615], ["H", "2e", 0.5683, 0.25, 0.7009], ["H", "4f", 0.0295, 0.0186, 0.2104], ["H", "4f", 0.0376, 0.1235, 0.5109], ["H", "4f", 0.232, 0.5185, 0.9495], ["H", "4f", 0.3469, 0.1599, 0.3294], ["O", "4f", 0.344, 0.5561, 0.6122], ["O", "4f", 0.4359, 0.6214, 0.3012], ["N", "2e", 0.187, 0.25, 0.3139], ["Cl", "2e", 0.6011, 0.25, 0.9259]], "relaxed_in": "r²SCAN+rVV10", "starting_structure": "a measured one from the Crystallography Open Database"}, "values": {"band_gap_eV": 3.98, "gap_type": "indirect, but nearly direct", "valence_top_at": "Γ", "conduction_bottom_at": "zone-boundary point k = (0.5, 0, 0)", "least_direct_gap_eV": 4.01, "least_direct_gap_at": "Γ", "band_gap_with_spin_orbit_eV": 3.98}, "ground_state": {"method": "r²SCAN+rVV10", "program": "dft", "energy_above_hull_meV_per_atom": 229, "band_gap_eV": 3.17, "magnetic_order": "none"}, "notes_on_the_results": {"notes": ["Spin–orbit coupling doesn't change the gap in r²SCAN on this structure, and so is taken not to change HSE06's.", "The remaining notes are on the crystal's structure and ground state.", "Its volume ends 6% smaller than in the measured structure from which it began. The calculation leaves out thermal and zero-point expansion."]}, "run_times": {"this_property": ["HSE06 single point with band energies (52 atoms, 12 k-points, bands at 8 k-points): 44 s on 16 vCPUs (Intel Xeon).", "r²SCAN single point, 2 runs (52 atoms): 9 s (20 k-points) and 19 s (84 k-points) on 16 vCPUs (Intel Xeon).", "r²SCAN single point with band energies, 2 runs (52 atoms, 20 k-points): 31 s (bands at 72 k-points) and 36 s (bands at 59 k-points) on 16 vCPUs (Intel Xeon).", "r²SCAN+SOC single point with band energies (52 atoms, 20 k-points, with a search for the band edges over many further k-points): 19 s on 16 vCPUs (Intel Xeon).", "Together these used 42 vCPU-minutes.", "Of these, the runs added for a study of the band edges with spin–orbit coupling (methods run: r²SCAN, r²SCAN+SOC) used 30 vCPU-minutes.", "A calculation may also rest on runs that weren't added for it."]}}